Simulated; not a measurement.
{"formula": "La2ScAlS6", "space_group": "P2_1/c", "property": "band gap", "method": {"name": "HSE06, without phonons or spin–orbit coupling, but for the values that name the coupling", "program": "dft", "known_error": "In our tests on 150 semiconductors to which it gave 1 to 4 eV, HSE06 missed the measured gap by 0.3 eV on average, and was up to about 1 eV too narrow in ionic ones."}, "values": {"band_gap_eV": 2.8, "gap_type": "direct", "valence_top_at": "Γ", "conduction_bottom_at": "Γ", "least_direct_gap_eV": 2.8, "band_gap_with_spin_orbit_eV": 2.78}, "structure": {"cell": {"a": 6.523, "b": 7.056, "c": 11.451, "beta": 124.4}, "sites": [["La", "4e", 0.282, 0.0912, 0.752], ["Sc", "2a", 0, 0, 0], ["Al", "2d", 0.5, 0, 0.5], ["S", "4e", 0.1547, 0.0204, 0.2585], ["S", "4e", 0.2449, 0.6839, 0.0508], ["S", "4e", 0.3709, 0.1977, 0.052]], "relaxed_in": "r²SCAN", "starting_structure": "a calculated one from the Alexandria database"}, "ground_state": {"method": "r²SCAN", "program": "dft", "energy_above_hull_meV_per_atom": 28, "band_gap_eV": 2.2, "magnetic_order": "none"}, "notes_on_the_results": {"notes": ["The gap with spin–orbit coupling is HSE06's, less the 0.02 eV that the coupling takes from the gap in r²SCAN on this structure."]}, "run_times": {"this_property": ["HSE06 single point with band energies (20 atoms, 24 k-points, bands at 5 k-points): 49 s on 16 vCPUs (AMD EPYC).", "r²SCAN+SOC single point with band energies (20 atoms, 24 k-points, with a search for the band edges over many further k-points): 37 s on 16 vCPUs (AMD EPYC).", "Together these used 23 vCPU-minutes.", "Of these, the runs added for a study of the band edges with spin–orbit coupling (methods run: r²SCAN+SOC) used 9.9 vCPU-minutes.", "A calculation may also rest on runs that weren't added for it."]}}